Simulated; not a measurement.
{"formula": "Mg2NiRuAs2", "space_group": "Ibam", "property": "relaxed structure and formation energy", "method": {"name": "r²SCAN", "program": "dft", "known_error": "On compounds other than oxides and halides in our tests, it missed measured formation enthalpies by 0.06 eV per atom and volumes by 1.6% on average. Its competing phases and elements may have used any of our builds. Put on one zero, their energies agreed within 0.13 meV per atom in nine of ten, but about one magnetic run in fifty ended in another state."}, "notes": ["A learned potential took the relaxation's first steps, and DFT finished it. No distortion of lower symmetry was looked for, except any that an order of spins or orbitals brings, so the crystal may be unstable against one.", "The hull is built from a list of measured and predicted phases of these elements, in the same method. Most of those were relaxed by a learned potential and then loosely by DFT, which in a few left the potential's cell as it was.", "In our tests the cohesive energies of 22 transition metals missed by 0.4 eV per atom on average, and a compound carries its elements' errors in proportion.", "The states at the Fermi level are averaged over about 0.1 eV.", "Our list of phases has no other structure of this formula, so none was compared."], "values": {"formation_energy_eV_per_atom": -0.458, "energy_above_hull_meV_per_atom": 65, "cohesive_energy_eV_per_atom": 3.81, "band_gap_eV": 0.0, "states_at_fermi_level_per_eV_per_atom": 0.52, "unenhanced_sommerfeld_coefficient_mJ_per_K2_per_mol_of_atoms": 1.23, "density_g_per_cm3": 6.11, "volume_Å3_per_atom": 16.22, "magnetic_order": "none", "dimensions_of_bonding": 3, "is_polar": false, "nearest_neighbours_Å": {"Ni–As": 2.45, "Ru–As": 2.49, "Mg–As": 2.7}, "neighbours": {"Mg": "5 As at 2.70 to 2.94 Å, 2 Ni at 2.76 Å and 2 Ru at 2.76 Å [1 more As at 3.32 Å]", "Ni": "4 As at 2.45 Å, 4 Mg at 2.76 Å, 2 Ru at 2.78 Å and 2 Ni at 2.91 Å [NiAs₄ tetrahedron, angles 107 to 113°]", "Ru": "4 As at 2.49 Å, 4 Mg at 2.76 Å, 2 Ni at 2.78 Å and 2 Ru at 2.91 Å [RuAs₄ tetrahedron]", "As": "2 Ni at 2.45 Å, 2 Ru at 2.49 Å and 5 Mg at 2.70 to 2.94 Å"}, "shortest_distances_of_other_pairs_Å": {"Mg–Mg": 3.57}, "lowest_mixture_of_other_formulas": [{"formula": "Mg3As2", "space_group": "Ia-3", "share_of_atoms": 0.556, "formation_energy_eV_per_atom": -0.794, "structure_is_from": "the Materials Project"}, {"formula": "Ni11As8", "space_group": "P4_12_12", "share_of_atoms": 0.232, "formation_energy_eV_per_atom": -0.309, "structure_is_from": "the Materials Project"}, {"formula": "Ru", "share_of_atoms": 0.167}, {"formula": "Ni12As5", "space_group": "I4/m", "share_of_atoms": 0.046, "formation_energy_eV_per_atom": -0.224, "structure_is_by_analogy": true}], "energy_above_that_mixture_meV_per_atom": 65}, "structure": {"cell": {"a": 5.561, "b": 12.048, "c": 5.811}, "sites": [["Mg", "8j", 0.2485, 0.1569, 0], ["Ni", "4a", 0, 0, 0.25], ["Ru", "4b", 0.5, 0, 0.25], ["As", "8j", 0.2422, 0.881, 0]], "relaxed_in": "r²SCAN", "before_relaxation": {"source": "a calculated one from the Alexandria database", "space_group": "Ibam", "cell": {"a": 5.634, "b": 12.171, "c": 5.846}, "sites": [["Mg", "8j", 0.2479, 0.1576, 0], ["Ni", "4a", 0, 0, 0.25], ["Ru", "4b", 0.5, 0, 0.25], ["As", "8j", 0.2433, 0.8812, 0]]}}, "notes_on_the_results": {"notes": ["Through its 5 As, Mg shares edges with 8 Mg, 2 Ni and 2 Ru, and corners with 4 Mg (Mg–As–Mg 161 to 162°), 6 Ni and 6 Ru. Through its 4 As, Ni shares edges with 4 Mg, 2 Ni and 2 Ru, and corners with 12 Mg and 4 Ru. Through its 4 As, Ru shares edges with 4 Mg, 2 Ni and 2 Ru, and corners with 12 Mg and 4 Ni.", "The formation energy is relative to hcp Mg, ferromagnetic fcc Ni, hcp Ru and black As (not its usual form).", "No lower state came from starting with parallel or opposed spins."]}, "run_times": {"relaxation_and_ground_state": ["The learned potential PET-OMat, first guess at the structure, which DFT may not use (12 atoms): 8 s on 4 vCPUs (Intel Xeon).", "r²SCAN single point, 9 runs (12 atoms): from 14 s (200 k-points, light settings) to 43 s (200 k-points, spin-polarised, light settings) on 4 vCPUs (AMD EPYC), summing to 3.6 min.", "r²SCAN single point, 4 runs (24 atoms, spin-polarised, light settings): from 19 s (100 k-points) to 43 s (128 k-points) on 16 vCPUs (AMD EPYC), summing to 2.1 min.", "r²SCAN relaxation (12 atoms, 200 k-points, 5 steps): 12 s on 16 vCPUs (AMD EPYC).", "r²SCAN single point with band energies (12 atoms, 245 k-points, bands at 171 k-points): 16 s on 16 vCPUs (AMD EPYC).", "Together these used 57 vCPU-minutes."]}}